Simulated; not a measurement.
{"material": "amorphous SiO₂/largely crystalline HfO₂ with an oxide layer of 50% Ba and 50% Dy", "family": "dipole layers between amorphous silica and largely crystalline hafnia", "design": {"dopant": "Dy", "codopant": "Ba", "share": 50}, "added_cations_1e14_per_cm2": {"Ba": 3.63, "Dy": 3.63}, "method": "Learned potentials made this structure. NEP89 quenched the two films, and PET-MAD relaxed them, and then, with every mass set to 25 u, melted the middle of the stack at 5000 K, held it at 3200 K for 4.5 ps, cooled it to 1400 K in 9 ps and then to 100 K, and relaxed it. r²SCAN in our DFT code at 500 eV (PAW, Γ point, dipole correction) then relaxed it for up to 12 steps, towards 0.12 eV/Å. Atoms tagged 0 stayed where the potentials put them, and those tagged 2 moved as one body. The undoped stacks' and crystalline oxides' values were calculated beforehand in our DFT code, with the same PAW files. A threshold shift is the vacuum step of a blank, which is the same stack with a layer of HfO₂, less this stack's. The learned potential is poor for open 4f shells, so it melted Y in place of Dy, and only the DFT relaxation tells the two apart. There Dy is trivalent, with its 4f electrons held in the core, so their levels are left out of the gap.", "check_against_measurements": "This method missed its check: for six elements, differences between mean shifts were 0.32 V off, where 0.25 was allowed and predicting no change gives 0.44. That supports a large change's direction, and not its size. The other quantities are unchecked. No measured shift was compared for Ba. Measured with Dy alone, in other stacks: about −0.25 V from a 1 nm cap, of which an unknown share reached the interface (Van Elshocht et al., Journal of Vacuum Science and Technology B 27, 209, 2009).", "limits": "There is no silicon channel, gate metal or fixed charge, and the layer was put at the interface by hand. The potentials have no explicit long-range electrostatics. PET-MAD's energies favour large dipoles more than r²SCAN's do, so it probably exaggerates differences between layers. The slab's free faces can set its gap. The melt's height is fixed by an assumed volume for each oxide, which the added thickness mostly repeats.", "note": "This is one small glass. Its step scatters from glass to glass by 0.6 to 1.2 V, depending on the layer, so only the mean of many is a prediction. A state's shares are as our DFT code divides it among the atoms, and another division would give other shares.", "caution": "Some of these results are doubtful; see the notes after them.", "zero_of_the_shifts": "The blank only adds HfO₂ to HfO₂, which should shift nothing, yet its vacuum step lies 0.26 ± 0.05 V from that of the stack with no layer, for an unknown cause. So the zero of these shifts is unsure by about that much, and those from the blank were mostly more negative than the measured ones.", "threshold_shift_of_all_cells_V": {"mean": -0.98, "standard_error": 0.08, "cells": 128, "mean_from_the_stack_with_no_layer": -0.715}, "r2SCAN": {"vacuum_step_hafnia_less_silica_eV": 0.8, "slab_gap_eV": 3.279, "highest_filled_state_shares": {"O": 0.95, "Si": 0.0, "Hf": 0.05, "Dy": 0.0, "Ba": 0.0}, "lowest_empty_state_shares": {"O": 0.71, "Si": 0.23, "Hf": 0.02, "Dy": 0.01, "Ba": 0.03}, "threshold_shift_V": -2.393, "largest_force_left_eV_per_angstrom": 0.082, "dopants": {"Ba": {"effective_coordination_number": 5.83, "oxygen_bond_angstrom": 2.764, "share_of_its_oxygens_on_Si": 0.42, "share_of_its_oxygens_on_Hf": 0.65}, "Dy": {"effective_coordination_number": 5.28, "oxygen_bond_angstrom": 2.24, "share_of_its_oxygens_on_Si": 0.05, "share_of_its_oxygens_on_Hf": 0.95}}, "Si_O_Si_bridges": 46, "oxygens_on_one_Si": 4, "O_O_bonds": 0}, "structure_from_the_learned_potentials": {"cell_angstrom": [10.5, 10.5, 29.0], "elements": "O O O Si O O Si O O Si Si Si O O Si Si O Si O Si O Si Si Si O O Si O Si O O O Si Si O O Si O O Si O O Si O O O O O O O O O O Si O Si Si O O Si O O O O O O O O Si O O O O O O O Hf Hf Hf Hf Hf Hf O Hf O Hf O O O O Hf O Hf O O O Hf O O Hf O O O O O O Hf Hf O O O O Hf Hf O O O O O O O O O O Hf O O O O O Hf Hf Hf Hf O Hf O Hf O O O O O Hf Dy O Dy O O O O O Ba O Ba Ba Dy O O Dy Ba O", "tags": "100100001000001110111101111100100010100001000010111100110001100001110101211222212111111212221122221122111111212121212111212221212211222212121221111111111111111111", "positions_angstrom": [[2.218, 0.084, 10.162], [1.394, 6.51, 7.292], [8.62, 4.161, 5.035], [0.754, 5.909, 10.648], [8.257, 10.079, 8.574], [5.277, 7.773, 5.506], [3.845, 8.242, 6.074], [9.301, 0.424, 6.473], [4.992, 8.303, 10.068], [4.896, 7.31, 8.785], [1.675, 0.043, 8.66], [8.517, 4.153, 8.163], [9.757, 8.275, 7.206], [2.667, 0.768, 7.623], [8.337, 9.974, 10.234], [6.973, 2.246, 10.916], [5.653, 2.227, 11.902], [6.628, 7.547, 6.36], [4.568, 5.837, 9.404], [2.571, 0.079, 11.715], [4.057, 2.127, 9.786], [8.385, 7.685, 12.365], [4.367, 3.67, 6.077], [4.536, 8.107, 11.632], [9.851, 10.219, 10.783], [10.21, 4.6, 10.798], [8.614, 4.817, 10.943], [1.065, 6.227, 12.177], [2.022, 5.938, 5.91], [6.277, 7.185, 7.927], [7.836, 8.641, 11.086], [3.202, 4.806, 5.943], [3.911, 0.792, 6.613], [8.727, 9.536, 7.124], [6.503, 2.662, 9.427], [3.847, 7.892, 7.678], [10.162, 9.933, 12.386], [3.892, 2.138, 5.655], [4.679, 3.568, 7.667], [0.535, 7.675, 8.013], [0.061, 2.708, 6.203], [8.025, 3.367, 11.52], [7.195, 4.681, 5.705], [7.486, 8.92, 6.292], [1.434, 8.998, 8.256], [0.747, 5.16, 5.193], [9.35, 0.35, 13.392], [3.81, 9.864, 5.832], [0.188, 7.018, 9.535], [7.478, 0.726, 10.858], [5.606, 7.934, 12.769], [3.096, 1.599, 12.14], [7.202, 4.192, 7.243], [10.064, 4.243, 5.854], [8.312, 6.114, 11.838], [3.541, 5.483, 10.598], [5.148, 2.332, 8.595], [7.341, 6.294, 5.644], [0.371, 0.977, 8.459], [4.142, 2.555, 11.336], [3.723, 9.494, 12.019], [2.702, 7.331, 5.32], [9.688, 4.899, 7.306], [8.979, 2.593, 8.279], [5.714, 4.137, 5.227], [2.092, 5.284, 9.947], [3.88, 4.144, 11.474], [8.062, 4.981, 9.459], [9.943, 1.676, 7.328], [3.577, 6.76, 11.63], [5.21, 1.019, 7.609], [1.25, 10.309, 12.589], [10.022, 0.982, 23.965], [2.918, 9.756, 20.332], [6.713, 8.222, 18.322], [1.272, 3.375, 21.949], [3.025, 4.792, 22.431], [1.272, 2.13, 23.537], [8.278, 7.374, 23.54], [10.09, 6.116, 18.749], [6.524, 4.794, 22.43], [8.429, 3.391, 19.821], [1.395, 4.71, 18.224], [8.272, 8.682, 19.55], [4.419, 4.528, 18.148], [6.037, 6.64, 14.629], [1.112, 10.21, 17.953], [8.284, 8.624, 21.958], [5.578, 1.941, 18.822], [1.274, 5.903, 22.15], [10.025, 10.039, 22.443], [1.276, 8.624, 21.957], [1.281, 3.282, 19.774], [8.316, 6.677, 19.635], [10.028, 8.671, 23.92], [3.024, 8.673, 23.913], [8.274, 2.128, 23.535], [3.022, 3.425, 23.906], [10.063, 4.635, 20.299], [0.304, 4.113, 16.455], [10.023, 3.424, 23.911], [4.773, 0.654, 22.147], [10.056, 9.908, 20.209], [3.502, 10.42, 15.235], [10.024, 8.082, 18.427], [8.577, 4.539, 18.133], [3.049, 6.014, 18.823], [6.566, 0.436, 17.956], [4.776, 5.907, 22.142], [6.514, 1.353, 16.169], [6.521, 3.424, 23.901], [2.913, 2.228, 19.554], [3.022, 10.041, 22.439], [3.551, 8.798, 16.282], [3.029, 6.23, 23.959], [8.149, 2.016, 18.354], [8.276, 0.651, 22.151], [4.738, 10.055, 17.692], [10.234, 6.01, 16.68], [1.327, 6.828, 19.69], [3.023, 0.984, 23.962], [10.11, 2.101, 20.098], [1.271, 0.652, 22.152], [4.771, 3.381, 21.947], [6.523, 10.042, 22.439], [8.504, 10.097, 17.891], [6.525, 6.231, 23.958], [4.759, 6.7, 19.546], [8.279, 3.375, 21.949], [8.276, 5.904, 22.147], [10.018, 0.806, 18.543], [4.642, 3.342, 19.779], [4.772, 2.13, 23.531], [4.777, 7.377, 23.537], [10.024, 6.229, 23.963], [10.025, 4.79, 22.435], [1.523, 4.162, 14.922], [1.275, 7.376, 23.541], [0.565, 2.409, 17.672], [6.526, 8.673, 23.911], [2.945, 4.658, 20.369], [4.775, 8.629, 21.955], [6.521, 0.984, 23.959], [1.322, 8.866, 19.534], [4.784, 8.85, 19.611], [2.214, 7.658, 15.26], [2.435, 6.001, 13.93], [9.884, 8.336, 12.624], [2.925, 7.994, 18.114], [4.51, 5.602, 14.116], [6.707, 5.437, 16.113], [6.689, 9.991, 20.189], [10.106, 8.411, 15.843], [5.279, 8.118, 15.626], [10.435, 2.676, 13.232], [5.815, 10.389, 14.069], [7.5, 3.333, 16.519], [6.564, 4.311, 20.178], [7.812, 7.596, 13.874], [6.535, 6.044, 18.415], [3.224, 1.691, 17.031], [9.296, 3.298, 15.398]]}, "structure_after_r2SCAN": {"cell_angstrom": [10.5, 10.5, 29.0], "elements": "O O O Si O O Si O O Si Si Si O O Si Si O Si O Si O Si Si Si O O Si O Si O O O Si Si O O Si O O Si O O Si O O O O O O O O O O Si O Si Si O O Si O O O O O O O O Si O O O O O O O Hf Hf Hf Hf Hf Hf O Hf O Hf O O O O Hf O Hf O O O Hf O O Hf O O O O O O Hf Hf O O O O Hf Hf O O O O O O O O O O Hf O O O O O Hf Hf Hf Hf O Hf O Hf O O O O O Hf Dy O Dy O O O O O Ba O Ba Ba Dy O O Dy Ba O", "tags": "100100001000001110111101111100100010100001000010111100110001100001110101211222212111111212221122221122111111212121212111212221212211222212121221111111111111111111", "positions_angstrom": [[2.229, 0.1, 10.151], [1.394, 6.51, 7.292], [8.62, 4.161, 5.035], [0.738, 5.936, 10.61], [8.257, 10.079, 8.574], [5.277, 7.773, 5.506], [3.845, 8.242, 6.074], [9.301, 0.424, 6.473], [4.97, 8.38, 9.984], [4.896, 7.31, 8.785], [1.675, 0.043, 8.66], [8.517, 4.153, 8.163], [9.757, 8.275, 7.206], [2.667, 0.768, 7.623], [8.353, 10.042, 10.21], [6.971, 2.299, 10.9], [5.646, 2.293, 11.872], [6.628, 7.547, 6.36], [4.564, 5.856, 9.412], [2.598, 0.152, 11.713], [4.056, 2.173, 9.775], [8.428, 7.781, 12.286], [4.367, 3.67, 6.077], [4.518, 8.194, 11.541], [9.87, 10.335, 10.714], [10.204, 4.628, 10.774], [8.612, 4.871, 10.941], [1.038, 6.319, 12.107], [2.022, 5.938, 5.91], [6.277, 7.185, 7.927], [7.874, 8.689, 10.988], [3.202, 4.806, 5.943], [3.911, 0.792, 6.613], [8.727, 9.536, 7.124], [6.514, 2.673, 9.395], [3.847, 7.892, 7.678], [10.183, 10.021, 12.303], [3.892, 2.138, 5.655], [4.679, 3.568, 7.667], [0.535, 7.675, 8.013], [0.061, 2.708, 6.203], [8.005, 3.427, 11.497], [7.195, 4.681, 5.705], [7.486, 8.92, 6.292], [1.434, 8.998, 8.256], [0.747, 5.16, 5.193], [9.353, 0.411, 13.317], [3.81, 9.864, 5.832], [0.155, 7.023, 9.497], [7.473, 0.774, 10.858], [5.682, 7.947, 12.548], [3.042, 1.704, 12.078], [7.202, 4.192, 7.243], [10.064, 4.243, 5.854], [8.328, 6.188, 11.812], [3.507, 5.546, 10.598], [5.148, 2.332, 8.595], [7.341, 6.294, 5.644], [0.371, 0.977, 8.459], [4.134, 2.629, 11.322], [3.761, 9.577, 11.973], [2.702, 7.331, 5.32], [9.688, 4.899, 7.306], [8.979, 2.593, 8.279], [5.714, 4.137, 5.227], [2.074, 5.296, 9.917], [3.883, 4.217, 11.459], [8.071, 5.006, 9.443], [9.943, 1.676, 7.328], [3.507, 6.884, 11.542], [5.21, 1.019, 7.609], [1.26, 10.387, 12.56], [10.266, 1.548, 23.47], [3.141, 10.331, 19.846], [6.919, 8.75, 17.907], [1.517, 3.942, 21.454], [3.269, 5.359, 21.936], [1.516, 2.696, 23.042], [8.522, 7.941, 23.045], [10.348, 6.625, 18.274], [6.769, 5.36, 21.935], [8.714, 3.912, 19.37], [1.593, 5.212, 17.763], [8.501, 9.169, 19.116], [4.575, 5.072, 17.641], [5.99, 6.904, 14.423], [1.296, 10.674, 17.444], [8.528, 9.19, 21.463], [5.816, 2.637, 18.072], [1.518, 6.469, 21.655], [10.269, 10.605, 21.948], [1.52, 9.191, 21.462], [1.537, 3.781, 19.312], [8.532, 7.147, 19.116], [10.272, 9.237, 23.425], [3.268, 9.239, 23.418], [8.518, 2.694, 23.04], [3.266, 3.991, 23.411], [10.32, 5.171, 19.822], [0.308, 4.536, 16.129], [10.267, 3.99, 23.416], [5.017, 1.221, 21.652], [10.281, 10.449, 19.744], [3.75, 10.943, 14.758], [10.239, 8.592, 18.041], [8.998, 4.932, 17.593], [3.245, 6.531, 18.336], [6.77, 0.909, 17.58], [5.02, 6.473, 21.647], [6.851, 1.68, 15.699], [6.766, 3.99, 23.406], [3.187, 2.761, 19.042], [3.266, 10.607, 21.944], [3.643, 9.388, 15.904], [3.273, 6.796, 23.464], [8.362, 2.466, 17.989], [8.52, 1.217, 21.656], [4.935, 10.603, 17.253], [10.53, 6.537, 16.19], [1.549, 7.343, 19.234], [3.268, 1.551, 23.467], [10.357, 2.625, 19.659], [1.516, 1.219, 21.657], [5.015, 3.947, 21.452], [6.767, 10.608, 21.944], [8.726, 10.572, 17.443], [6.77, 6.797, 23.463], [4.955, 7.205, 19.077], [8.524, 3.941, 21.454], [8.52, 6.47, 21.652], [10.23, 1.292, 18.116], [4.877, 3.897, 19.262], [5.016, 2.696, 23.036], [5.021, 7.943, 23.042], [10.268, 6.795, 23.468], [10.269, 5.356, 21.94], [1.602, 4.404, 14.647], [1.52, 7.942, 23.046], [0.793, 2.878, 17.264], [6.771, 9.239, 23.416], [3.186, 5.186, 19.871], [5.019, 9.195, 21.46], [6.765, 1.55, 23.464], [1.564, 9.38, 19.097], [4.976, 9.354, 19.16], [2.292, 8.231, 14.946], [2.369, 6.36, 13.891], [9.942, 8.416, 12.482], [3.135, 8.556, 17.745], [4.42, 5.855, 14.045], [6.826, 5.776, 15.837], [6.895, 10.581, 19.684], [10.234, 9.0, 15.536], [5.3, 8.439, 15.373], [10.677, 2.798, 13.106], [6.272, 10.569, 13.869], [7.593, 3.693, 16.193], [6.819, 4.836, 19.631], [7.827, 7.868, 13.765], [6.718, 6.562, 17.983], [3.497, 2.37, 16.457], [9.37, 3.662, 15.007]]}, "notes_on_the_results": {"known_limit": "Where our DFT code holds a lanthanide's 4f shell in the core, it uses pslibrary's PAW files with an added f projector. That projector was set by agreement with VASP, so a repeat in VASP isn't wholly independent. "}, "run_times": ["melt and quench of 2 cells with the learned potential PET-MAD, 64 runs (162 atoms): 2,044 to 5,319 s each on 4 vCPUs (AMD EPYC, Intel Xeon).", "r²SCAN relaxation in our DFT code, 128 runs (162 atoms): 120 to 1,355 s each on 16 vCPUs (AMD EPYC, Intel Xeon).", "HSE06 single point in our DFT code, 4 runs (162 atoms): 487 to 841 s each on 16 vCPUs (AMD EPYC)."]}